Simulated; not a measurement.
{"formula": "Ba3MgTe2O9", "space_group": "P-3m1", "property": "electric field gradients and quadrupole couplings", "method": {"name": "r²SCAN", "program": "dft", "known_error": "In our tests on 74 crystals, 83 quadrupole couplings of various elements lay typically 10% from the measured ones, and within 25% four times in five, though small ones can be far off."}, "notes": ["The gradients are for atoms at rest. Vzz is the tensor's principal value of largest size. A coupling is the size of eQVzz/h, for the isotope's tabulated quadrupole moment Q (Stone, IAEA, INDC(NDS)-0833, 2021). A site's number counts its element's sites in the structure's order.", "Spin–orbit coupling is left out, which can move the gradients at and beside Te. In our tests it moved some heavy elements' by next to nothing, and Bi's in Bi₂Se₃ by over half."], "caution": "Some of these results are doubtful; see the notes after them.", "structure": {"cell": {"a": 5.878, "c": 7.197}, "sites": [["Ba", "1a", 0, 0, 0], ["Ba", "2d", "1/3", "2/3", 0.3327], ["Mg", "1b", 0, 0, 0.5], ["Te", "2d", "1/3", "2/3", 0.8192], ["O", "3e", 0.5, 0, 0], ["O", "6i", 0.1729, 0.8271, 0.6682]], "relaxed_in": "r²SCAN", "starting_structure": "a calculated one from the Alexandria database"}, "values": {"sites": {"Ba1": {"Vzz_1e21_V_per_m2": 0.82, "asymmetry": 0.0, "isotope": "137Ba", "quadrupole_coupling_size_MHz": 4.69, "highest_NQR_line_MHz": 2.35}, "Ba2": {"Vzz_1e21_V_per_m2": -0.46, "asymmetry": 0.0, "isotope": "137Ba", "quadrupole_coupling_size_MHz": 2.65, "highest_NQR_line_MHz": 1.32}, "Mg": {"Vzz_1e21_V_per_m2": 0.17, "asymmetry": 0.0, "Vzz_axis": "along c", "isotope": "25Mg", "quadrupole_coupling_size_MHz": 0.803, "highest_NQR_line_MHz": 0.241}, "Te": {"Vzz_1e21_V_per_m2": -10.3, "asymmetry": 0.0}, "O1": {"Vzz_1e21_V_per_m2": 14.0, "asymmetry": 0.03, "isotope": "17O", "quadrupole_coupling_size_MHz": 8.65, "highest_NQR_line_MHz": 2.59}, "O2": {"Vzz_1e21_V_per_m2": 9.99, "asymmetry": 0.0, "isotope": "17O", "quadrupole_coupling_size_MHz": 6.19, "highest_NQR_line_MHz": 1.86}}}, "ground_state": {"method": "r²SCAN", "program": "dft", "energy_above_hull_meV_per_atom": 96, "magnetic_order": "none"}, "notes_on_the_results": {"notes": ["At Ba1, Ba2, Te, O1 and O2, a coarser mesh of k-points may change the gradient by up to a quarter, or by 0.04 × 10²¹ V/m² where it is small.", "The remaining notes are on the crystal's structure and ground state.", "The ground state's bands, in r²SCAN, touch or overlap only slightly, and that functional can close a real gap."]}, "run_times": {"this_property": ["r²SCAN single point with electric field gradients, 2 runs (15 atoms): 8 s (525 k-points) and 12 s (972 k-points) on 16 vCPUs (AMD EPYC)."]}}